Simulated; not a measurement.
{"formula": "Cr3FeRh6", "space_group": "P2_1/m", "property": "magnetic ground state among collinear orders", "method": {"name": "r²SCAN", "program": "dft", "known_error": "On metals of V to Ni other than oxides and halides in our tests, it told rightly whether a magnet has a net moment or is an antiferromagnet in 82 of 96, made strong magnets' net moments 14% too large on average, and gave moments to 13 of 22 that have no magnetic order. Its competing phases and elements may have used any of our builds. Put on one zero, their energies agreed within 0.13 meV per atom in nine of ten, but about one magnetic run in fifty ended in another state."}, "notes": ["The moments are spins alone, and a site's is that within a sphere whose radius is about 0.4 of its atom's shortest bond.", "A label such as Cr1 counts that element's sites, in the structure's order.", "r²SCAN puts the magnetic metals Cr, Fe and Co too low in energy beside many of their compounds, so one that has been made can seem unstable, most of all where that element is among its competing phases.", "Plain r²SCAN's moments in the antiferromagnetic metals that we tested were about right where the measured ones are large, but 1 to 2 μB too high where those are about 2 μB or less. Plain r²SCAN also gives moments, small or large, to many metals that have no magnetic order."], "caution": "Some of these results are doubtful; see the notes after them.", "values": {"magnetic_order": "antiferromagnetic", "kind_of_order_is_decided_in_this_method": true, "net_moment_μB_per_formula_unit": 0.0, "site_moments_μB": {"Cr1": [2.72, -2.72], "Cr2": [2.71, -2.71], "Cr3": [2.77, -2.77], "Fe": [3.2, -3.2], "Rh1": [0.2, -0.2], "Rh2": [0.2, -0.2], "Rh3": [0.3, -0.3], "Rh4": [0.33, -0.33], "Rh5": [0.31, -0.31], "Rh6": [0.03, -0.03]}, "list_of_orders": [{"order": "the ground state's order (spins opposed in all of the Cr1–Cr2 pairs at 2.70 Å, all of the Cr1–Cr3 pairs at 2.72 Å, all of the Fe–Fe pairs at 2.72 Å, none of the Cr3–Cr3 pairs at 3.57 Å and none of the Cr1–Cr2 pairs at 3.68 Å)", "energy_meV_per_magnetic_atom": -90}, {"order": "spins opposed in all of the Cr1–Cr2 pairs at 2.70 Å, all of the Cr1–Cr3 pairs at 2.72 Å, none of the Fe–Fe pairs at 2.72 Å, all of the Cr3–Cr3 pairs at 3.57 Å and none of the Cr1–Cr2 pairs at 3.68 Å", "energy_meV_per_magnetic_atom": -63}, {"order": "spins opposed in all of the Cr1–Cr2 pairs at 2.70 Å, half of the Cr1–Cr3 pairs at 2.72 Å, half of the Fe–Fe pairs at 2.72 Å, half of the Cr3–Cr3 pairs at 3.57 Å and half of the Cr1–Cr2 pairs at 3.68 Å", "energy_meV_per_magnetic_atom": -45}, {"order": "Cr opposed to Fe", "energy_meV_per_magnetic_atom": -9.9}, {"order": "spins opposed in all of the Cr1–Cr2 pairs at 2.70 Å, all of the Cr1–Cr3 pairs at 2.72 Å, none of the Fe–Fe pairs at 2.72 Å, none of the Cr3–Cr3 pairs at 3.57 Å and all of the Cr1–Cr2 pairs at 3.68 Å", "energy_meV_per_magnetic_atom": 0}]}, "structure": {"cell": {"a": 7.136, "b": 4.294, "c": 9.373, "beta": 110.45}, "sites": [["Cr", "2e", 0.1, 0.25, 0.2284], ["Cr", "2e", 0.2974, 0.25, 0.0279], ["Cr", "2e", 0.6848, 0.25, 0.631], ["Fe", "2e", 0.8929, 0.25, 0.4282], ["Rh", "2e", 0.0834, 0.25, 0.7233], ["Rh", "2e", 0.2861, 0.25, 0.5257], ["Rh", "2e", 0.5, 0.25, 0.3305], ["Rh", "2e", 0.4966, 0.25, 0.8331], ["Rh", "2e", 0.7055, 0.25, 0.1367], ["Rh", "2e", 0.896, 0.25, 0.9323]], "relaxed_in": "r²SCAN", "starting_structure": "a calculated one from the Alexandria database"}, "ground_state": {"method": "r²SCAN", "program": "dft", "energy_above_hull_meV_per_atom": 36}, "notes_on_the_results": {"notes": ["By their coarse meshes of k-points, the list's energies can be several meV off.", "Spins are opposed in all of the Cr1–Cr3 pairs at 2.70 Å and in all of the Fe–Fe pairs at 2.71 Å.", "This is the lowest state found from 55 collinear starts. The list's distances and energies, per Cr or Fe atom, are from rougher runs with fewer k-points, on the structure relaxed from parallel spins. With the two compared states relaxed and with the full k-points, this state lies 97 meV per Cr or Fe atom below the state that parallel spins led to. Some spins of a parallel start turned over by themselves, so there is no relaxed parallel state to compare with. The list leaves out further states, from −37 up."]}}